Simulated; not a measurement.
{"material": "amorphous SiO₂/largely crystalline HfO₂ with an oxide layer of 50% In and 50% Li", "family": "dipole layers between amorphous silica and largely crystalline hafnia", "design": {"dopant": "Li", "codopant": "In", "share": 50}, "added_cations_1e14_per_cm2": {"In": 3.63, "Li": 3.63}, "method": "Learned potentials made this structure. NEP89 quenched the two films, and PET-MAD relaxed them, and then, with every mass set to 25 u, melted the middle of the stack at 5000 K, held it at 3200 K for 4.5 ps, cooled it to 1400 K in 9 ps and then to 100 K, and relaxed it. r²SCAN at 500 eV (PAW, Γ point, dipole correction) then relaxed it for up to 12 steps, towards 0.12 eV/Å. Atoms tagged 0 stayed where the potentials put them, and those tagged 2 moved as one body. The undoped stacks' and crystalline oxides' values were calculated beforehand in the DFT code, with the same PAW files. A threshold shift is the vacuum step of a blank, which is the same stack with a layer of HfO₂, less this stack's.", "check_against_measurements": "This method missed its check: for six elements, differences between mean shifts were 0.32 V off, where 0.25 was allowed and predicting no change gives 0.44. That supports a large change's direction, and not its size. The other quantities are unchecked. No measured shift was compared for In. No measured shift was compared for Li.", "limits": "There is no silicon channel, gate metal or fixed charge, and the layer was put at the interface by hand. The potentials have no explicit long-range electrostatics. PET-MAD's energies favour large dipoles more than r²SCAN's do, so it probably exaggerates differences between layers. The slab's free faces can set its gap. The melt's height is fixed by an assumed volume for each oxide, which the added thickness mostly repeats.", "note": "This is one small glass. Its step scatters from glass to glass by 0.6 to 1.2 V, depending on the layer, so only the mean of many is a prediction. A state's shares are as the DFT code divides it among the atoms, and another division would give other shares.", "zero_of_the_shifts": "The blank only adds HfO₂ to HfO₂, which should shift nothing, yet its vacuum step lies 0.26 ± 0.05 V from that of the stack with no layer, for an unknown cause. So the zero of these shifts is unsure by about that much, and those from the blank were mostly more negative than the measured ones.", "threshold_shift_of_all_cells_V": {"mean": -0.662, "standard_error": 0.074, "cells": 127, "mean_from_the_stack_with_no_layer": -0.394}, "r2SCAN": {"vacuum_step_hafnia_less_silica_eV": -0.982, "slab_gap_eV": 3.467, "highest_filled_state_shares": {"O": 0.94, "Si": 0.0, "Hf": 0.04, "In": 0.01, "Li": 0.01}, "lowest_empty_state_shares": {"O": 0.53, "Si": 0.03, "Hf": 0.08, "In": 0.34, "Li": 0.02}, "threshold_shift_V": -0.84, "largest_force_left_eV_per_angstrom": 0.103, "dopants": {"In": {"effective_coordination_number": 5.05, "oxygen_bond_angstrom": 2.15, "share_of_its_oxygens_on_Si": 0.44, "share_of_its_oxygens_on_Hf": 0.62}, "Li": {"effective_coordination_number": 3.01, "oxygen_bond_angstrom": 1.966, "share_of_its_oxygens_on_Si": 0.67, "share_of_its_oxygens_on_Hf": 0.67}}, "Si_O_Si_bridges": 42, "oxygens_on_one_Si": 12, "O_O_bonds": 0}, "structure_from_the_learned_potentials": {"cell_angstrom": [10.5, 10.5, 28.0], "elements": "O O Si O O O O O O Si Si Si Si O O Si O Si O O O Si Si O O Si O O Si O O O O Si O Si Si O O Si O O O O O O O O Si O O O Si O O O O Si Si Si Si O Si Si O O O O O Si O O Hf O O Hf O Hf Hf O O O Hf Hf O O Hf O Hf O Hf O O O Hf O Hf O O O O O Hf O O O O O O O O O O O O O O O O Hf O O Hf Hf O O O Hf O O Hf Hf O O O Hf O O Hf Hf O Hf Hf Hf O In O O Li Li Li In In O O Li O O O In", "tags": "1100100101001000111011101110101010011110011010010110010101100001001110102121212121212111222222121111122122221112111121111112112222112222122121221111111111111111", "positions_angstrom": [[9.393, 1.729, 11.738], [5.42, 9.97, 11.667], [0.344, 5.976, 6.13], [9.718, 9.804, 5.318], [2.898, 2.312, 8.694], [4.152, 6.838, 7.817], [7.251, 0.693, 5.203], [9.552, 4.309, 10.906], [0.529, 8.757, 7.437], [5.992, 0.642, 10.72], [0.458, 9.596, 8.809], [3.5, 6.407, 6.39], [4.944, 2.809, 12.177], [6.832, 5.11, 6.68], [0.654, 3.058, 7.862], [5.507, 4.121, 6.548], [7.052, 10.463, 9.682], [9.54, 8.321, 11.062], [7.943, 5.506, 9.108], [6.113, 8.684, 7.822], [0.958, 2.483, 10.402], [4.371, 2.729, 9.239], [8.338, 5.381, 10.679], [4.323, 5.068, 5.933], [0.524, 8.019, 11.678], [1.549, 9.274, 11.521], [5.138, 3.918, 13.319], [5.189, 3.599, 8.056], [1.307, 2.056, 8.898], [5.562, 2.706, 5.676], [6.309, 1.887, 11.78], [8.28, 10.356, 7.406], [3.108, 1.733, 15.265], [6.818, 10.139, 8.089], [4.544, 0.043, 5.286], [9.66, 0.348, 12.549], [8.344, 4.189, 15.647], [5.139, 7.515, 12.51], [9.676, 8.936, 9.567], [5.759, 1.071, 5.84], [3.595, 9.379, 7.437], [4.468, 8.355, 9.872], [4.926, 1.268, 9.691], [9.48, 6.137, 7.06], [10.359, 8.772, 14.8], [8.721, 3.647, 7.41], [3.735, 7.748, 5.428], [1.668, 9.516, 9.919], [0.486, 8.895, 5.803], [3.721, 9.839, 14.52], [8.74, 6.938, 11.166], [1.92, 6.02, 6.608], [4.563, 8.34, 8.241], [5.782, 1.033, 14.91], [1.916, 9.595, 5.358], [4.368, 3.427, 10.753], [0.292, 7.362, 5.234], [4.542, 8.612, 11.483], [4.228, 0.915, 14.421], [8.717, 0.44, 5.934], [3.476, 9.358, 5.808], [0.119, 4.393, 5.651], [10.071, 3.192, 6.645], [10.4, 3.033, 11.517], [9.642, 1.796, 5.933], [0.574, 0.648, 8.433], [3.019, 8.927, 12.034], [0.809, 10.492, 12.398], [8.118, 8.221, 16.877], [8.234, 5.179, 7.547], [7.116, 5.107, 11.666], [5.866, 0.78, 7.436], [6.616, 5.891, 21.271], [8.64, 5.038, 14.315], [4.867, 7.004, 20.98], [8.582, 9.351, 15.174], [6.615, 4.518, 22.743], [4.862, 4.174, 18.696], [1.369, 3.227, 22.371], [3.184, 5.586, 19.152], [3.118, 4.518, 22.742], [4.779, 0.338, 17.225], [8.368, 8.477, 22.366], [1.37, 4.266, 18.647], [1.37, 9.732, 20.784], [9.509, 3.143, 16.047], [8.428, 4.335, 18.766], [6.038, 6.183, 15.081], [3.116, 5.891, 21.268], [3.117, 9.768, 22.743], [10.117, 0.644, 21.267], [10.117, 4.52, 22.743], [3.117, 2.077, 22.797], [6.617, 7.327, 22.796], [3.062, 1.625, 17.405], [1.369, 4.482, 20.787], [6.605, 6.873, 17.377], [10.046, 8.426, 18.878], [3.181, 8.32, 18.848], [1.327, 0.228, 16.962], [3.1, 7.281, 15.287], [8.365, 4.482, 20.788], [8.368, 3.227, 22.37], [6.659, 0.38, 18.962], [10.117, 2.079, 22.795], [3.116, 7.327, 22.793], [4.867, 1.756, 20.98], [10.117, 7.33, 22.794], [6.796, 3.052, 18.45], [1.401, 2.769, 17.197], [1.423, 8.109, 17.132], [8.366, 9.732, 20.783], [8.954, 0.551, 14.0], [10.094, 0.431, 19.01], [4.756, 2.886, 16.953], [9.949, 3.031, 18.748], [8.367, 7.007, 20.979], [3.172, 3.069, 18.907], [6.634, 5.618, 19.09], [6.416, 1.53, 17.078], [3.02, 0.364, 19.095], [7.206, 8.336, 14.187], [10.232, 1.658, 17.305], [6.617, 0.641, 21.27], [10.099, 5.543, 19.136], [1.552, 5.516, 17.171], [10.116, 9.77, 22.736], [1.368, 8.477, 22.367], [4.867, 9.729, 20.786], [1.369, 1.759, 20.98], [8.376, 9.468, 18.624], [1.31, 9.439, 18.664], [4.868, 4.48, 20.785], [6.618, 2.077, 22.796], [6.618, 9.768, 22.742], [4.868, 8.475, 22.369], [8.095, 5.252, 16.923], [8.367, 1.758, 20.979], [3.117, 0.642, 21.271], [3.056, 6.847, 17.366], [1.367, 7.007, 20.978], [4.894, 9.427, 18.671], [10.116, 5.892, 21.271], [4.868, 3.226, 22.369], [8.893, 9.527, 11.942], [5.19, 4.26, 15.334], [0.674, 3.361, 12.87], [8.368, 0.403, 16.828], [10.443, 4.498, 14.054], [10.474, 6.905, 17.76], [7.271, 1.726, 13.86], [4.946, 8.037, 14.622], [1.824, 8.987, 15.268], [5.023, 8.094, 16.969], [4.811, 5.479, 17.146], [2.101, 2.349, 13.546], [6.643, 8.282, 18.918], [3.977, 1.637, 12.902], [7.035, 3.198, 15.579], [7.123, 6.337, 13.285]]}, "structure_after_r2SCAN": {"cell_angstrom": [10.5, 10.5, 28.0], "elements": "O O Si O O O O O O Si Si Si Si O O Si O Si O O O Si Si O O Si O O Si O O O O Si O Si Si O O Si O O O O O O O O Si O O O Si O O O O Si Si Si Si O Si Si O O O O O Si O O Hf O O Hf O Hf Hf O O O Hf Hf O O Hf O Hf O Hf O O O Hf O Hf O O O O O Hf O O O O O O O O O O O O O O O O Hf O O Hf Hf O O O Hf O O Hf Hf O O O Hf O O Hf Hf O Hf Hf Hf O In O O Li Li Li In In O O Li O O O In", "tags": "1100100101001000111011101110101010011110011010010110010101100001001110102121212121212111222222121111122122221112111121111112112222112222122121221111111111111111", "positions_angstrom": [[9.427, 1.696, 11.501], [5.405, 9.983, 11.648], [0.344, 5.976, 6.13], [9.718, 9.804, 5.318], [2.912, 2.24, 8.549], [4.152, 6.838, 7.817], [7.251, 0.693, 5.203], [9.565, 4.299, 10.786], [0.529, 8.757, 7.437], [5.96, 0.656, 10.691], [0.458, 9.596, 8.809], [3.5, 6.407, 6.39], [4.865, 2.846, 12.024], [6.832, 5.11, 6.68], [0.654, 3.058, 7.862], [5.507, 4.121, 6.548], [7.041, 10.478, 9.677], [9.54, 8.297, 11.046], [7.937, 5.545, 9.082], [6.113, 8.684, 7.822], [1.064, 2.523, 10.36], [4.343, 2.69, 9.157], [8.332, 5.356, 10.64], [4.323, 5.068, 5.933], [0.528, 7.998, 11.642], [1.551, 9.252, 11.47], [4.947, 3.994, 13.12], [5.189, 3.599, 8.056], [1.336, 2.043, 8.857], [5.562, 2.706, 5.676], [6.273, 1.947, 11.692], [8.28, 10.356, 7.406], [3.05, 1.802, 15.008], [6.818, 10.139, 8.089], [4.544, 0.043, 5.286], [9.671, 0.379, 12.413], [8.283, 4.283, 15.355], [5.134, 7.476, 12.369], [9.681, 8.914, 9.552], [5.759, 1.071, 5.84], [3.595, 9.379, 7.437], [4.448, 8.385, 9.84], [4.87, 1.235, 9.664], [9.48, 6.137, 7.06], [10.273, 8.836, 14.534], [8.721, 3.647, 7.41], [3.735, 7.748, 5.428], [1.687, 9.478, 9.874], [0.486, 8.895, 5.803], [3.669, 9.898, 14.338], [8.72, 6.92, 11.17], [1.92, 6.02, 6.608], [4.563, 8.34, 8.241], [5.733, 1.099, 14.665], [1.916, 9.595, 5.358], [4.296, 3.451, 10.612], [0.292, 7.362, 5.234], [4.53, 8.627, 11.431], [4.175, 0.955, 14.202], [8.717, 0.44, 5.934], [3.476, 9.358, 5.808], [0.119, 4.393, 5.651], [10.071, 3.192, 6.645], [10.413, 3.028, 11.404], [9.642, 1.796, 5.933], [0.574, 0.648, 8.433], [3.012, 8.906, 11.99], [0.816, 10.494, 12.308], [8.066, 8.276, 16.599], [8.234, 5.179, 7.547], [7.097, 5.061, 11.592], [5.866, 0.78, 7.436], [6.521, 5.966, 20.95], [8.654, 5.174, 14.072], [4.772, 7.08, 20.66], [8.509, 9.429, 14.921], [6.52, 4.593, 22.423], [4.771, 4.243, 18.398], [1.274, 3.302, 22.051], [3.078, 5.659, 18.838], [3.023, 4.594, 22.421], [4.697, 0.412, 16.947], [8.273, 8.553, 22.046], [1.265, 4.329, 18.33], [1.275, 9.808, 20.464], [9.429, 3.226, 15.766], [8.351, 4.389, 18.463], [6.034, 6.266, 14.891], [3.021, 5.966, 20.948], [3.022, 9.843, 22.422], [10.022, 0.72, 20.946], [10.022, 4.596, 22.423], [3.022, 2.152, 22.477], [6.522, 7.402, 22.475], [2.977, 1.695, 17.125], [1.274, 4.557, 20.467], [6.553, 6.935, 17.082], [9.954, 8.496, 18.594], [3.094, 8.39, 18.532], [1.239, 0.276, 16.634], [3.011, 7.328, 15.003], [8.27, 4.558, 20.468], [8.273, 3.302, 22.05], [6.571, 0.455, 18.664], [10.022, 2.154, 22.475], [3.021, 7.402, 22.473], [4.772, 1.831, 20.66], [10.022, 7.405, 22.474], [6.716, 3.13, 18.141], [1.309, 2.819, 16.912], [1.31, 8.148, 16.846], [8.271, 9.807, 20.462], [8.948, 0.68, 13.829], [10.018, 0.502, 18.697], [4.685, 2.949, 16.671], [9.851, 3.085, 18.437], [8.272, 7.082, 20.659], [3.086, 3.143, 18.608], [6.54, 5.688, 18.781], [6.338, 1.59, 16.794], [2.911, 0.431, 18.789], [7.104, 8.464, 13.953], [10.146, 1.714, 16.991], [6.522, 0.717, 20.95], [10.01, 5.613, 18.812], [1.462, 5.551, 16.835], [10.022, 9.846, 22.416], [1.273, 8.553, 22.047], [4.772, 9.804, 20.466], [1.274, 1.834, 20.66], [8.289, 9.534, 18.332], [1.216, 9.501, 18.356], [4.773, 4.555, 20.465], [6.523, 2.152, 22.476], [6.523, 9.844, 22.422], [4.773, 8.55, 22.049], [8.023, 5.327, 16.638], [8.272, 1.833, 20.659], [3.022, 0.717, 20.951], [2.945, 6.9, 17.072], [1.272, 7.082, 20.658], [4.812, 9.485, 18.369], [10.021, 5.968, 20.951], [4.773, 3.301, 22.048], [8.895, 9.525, 11.894], [5.117, 4.36, 15.091], [0.6, 3.344, 12.798], [8.275, 0.467, 16.541], [10.474, 4.618, 13.916], [10.343, 6.977, 17.425], [7.232, 1.84, 13.638], [4.88, 8.1, 14.442], [1.74, 9.045, 14.997], [4.96, 8.166, 16.679], [4.702, 5.552, 16.856], [2.088, 2.41, 13.39], [6.562, 8.355, 18.626], [3.913, 1.642, 12.678], [6.97, 3.304, 15.245], [7.113, 6.459, 13.094]]}, "run_times": ["melt and quench of 2 cells with the learned potential PET-MAD, 64 runs (160 atoms): 4,083 to 8,524 s each on 4 vCPUs (AMD EPYC).", "r²SCAN relaxation, 127 runs (160 atoms): 105 to 904 s each on 16 vCPUs (AMD EPYC, Intel Xeon).", "HSE06 single point, 4 runs (160 atoms): 442 to 1,433 s each on 16 vCPUs (AMD EPYC, Intel Xeon)."]}